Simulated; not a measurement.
{"formula": "Ti8Mo2Os", "space_group": "C2/m", "property": "orbital make-up of the electronic states", "method": {"name": "r²SCAN, with Löwdin's projections of the states", "program": "our DFT code", "known_error": "In our tests on 61 crystals, our DFT code and VASP agreed within 0.05 eV on a centre and 1 point on a share nine times in ten, but another choice of orbitals often changes a share by 10 to 60% of itself, and typically moves a centre by 0.1 eV, or by 0.3 for an early metal's d and 0.7 for a metal's p."}, "notes": ["Our DFT code projects the states on free atoms' orbitals, made orthogonal by Löwdin's method, and our own script averages over energy, so counts and shares are approximate.", "A shell's centre is the mean energy of the middle 80% of its filled states, over all its element's atoms, and its marks are the means around their 10% and 90% points. Its count includes its share of the bonds, so a formally empty shell has one too.", "Energies are from the Fermi level, and states are counted down to −12 eV, or −17 for Ti 3d and Mo 4d. A shell may have gaps between its marks, so its centre is a mean and needn't be a level. Weight in a distant band can pull a mark far out, and the centre too.", "Densities of states are of both spins, and are converged to about 5%, except beside narrow peaks and in dips. Those at the Fermi level are averaged over about 0.1 eV, so beside a steep edge they take in its tail.", "The rest of the states lies in shells that aren't named, such as most elements' outer s, or in no orbital, as between the atoms. Most metals' empty p shells aren't projected on, so their neighbours' counts and shares take in part of that weight.", "These states are calculated without spin–orbit coupling, which would split Os 5d."], "values": {"filled_shells": {"Ti 3d": {"electrons_per_atom": 2.9, "centre_eV": -1.46, "lower_mark_eV": -3.2, "upper_mark_eV": -0.3}, "Mo 4d": {"electrons_per_atom": 5.5, "centre_eV": -1.86, "lower_mark_eV": -3.2, "upper_mark_eV": -0.6}, "Os 5d": {"electrons_per_atom": 7.1, "centre_eV": -2.77, "lower_mark_eV": -3.6, "upper_mark_eV": -1.5}}, "states_at_the_fermi_level_per_eV_per_atom": 0.98, "mean_states_per_eV_per_atom_in_ranges_from_the_fermi_level": {"−1.5 to 0 eV": 1.26, "−0.3 to 0 eV": 1.09, "0 to 0.3 eV": 0.97, "0 to 1.5 eV": 0.88}, "shares_at_the_fermi_level_percent": {"Ti 3d": 73, "Mo 4d": 10, "Os 5d": 2, "the rest": 16}, "states_at_the_fermi_level_per_eV_per_atom_of_its_element": {"Ti 3d": 0.99, "Mo 4d": 0.52, "Os 5d": 0.18}}, "structure": {"cell": {"a": 14.939, "b": 4.569, "c": 5.215, "beta": 92.22}, "sites": [["Ti", "4i", 0.0852, 0, 0.4347], ["Ti", "4i", 0.177, 0, 0.9323], ["Ti", "4i", 0.3567, 0, 0.7675], ["Ti", "4i", 0.4546, 0, 0.2579], ["Mo", "4i", 0.2701, 0, 0.3511], ["Os", "2a", 0, 0, 0]], "relaxed_in": "r²SCAN", "starting_structure": "a calculated one from the Alexandria database"}, "ground_state": {"method": "r²SCAN", "program": "our DFT code", "energy_above_hull_meV_per_atom": 26, "magnetic_order": "none"}, "notes_on_the_results": {"notes": ["Within 1.5 eV of the Fermi level the density of states, per eV and atom and averaged over about 0.1 eV, is highest (1.53) at −1.10 eV. It stays above half of that from −1.48 to +0.93 eV. Within 1.5 eV of the Fermi level it is lowest (0.54) at +1.20 eV."]}, "run_times": {"this_property": ["Our DFT code, r²SCAN single point with density of states (11 atoms, 448 k-points, 2,925-point k-mesh for the density of states): 79 s on 16 vCPUs (Intel Xeon)."]}}